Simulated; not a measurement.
{"formula": "Ti6ON2", "space_group": "P-31m", "property": "optical response and colour of a metal", "method": {"name": "r²SCAN", "program": "dft", "known_error": "In our tests on 21 metals, its reflectance near 633 nm missed the measured one by 4 percentage points in the median, but by 19 to 28 in copper, TiN and AuAl₂, and in an earlier test by 38 in VN."}, "notes": ["The spectrum is that of independent particles, without local fields or spin–orbit coupling. The free electrons' damping isn't calculated, but taken as 0.1 eV. The transitions between bands are smeared by 0.1 eV, and their lifetimes, which would smooth peaks and dips, are left out.", "A reflectance is a flat surface's at normal incidence, and the colour is that of its mirror reflection in daylight. They and ε are means over polarisations. The film is free-standing and has that mean ε, and the sunlight is AM1.5G. The sphere is far smaller than the wavelength, and a value for a range is a mean over photon energy.", "The lowest plasmon is taken as the first energy at which ε₁ rises through zero with an ε₂ under 2, or under 5 if that zero is sharp. The strongest peak of energy loss can lie far higher. Over 8 eV ε₁ often grazes zero, so the plasmon can be many eV wide, and another zero could have counted. Its energy hasn't been tested against measurement."], "values": {"unscreened_plasma_energy_of_free_electrons_eV": 3.08, "least_unscreened_plasma_energy_over_polarisations_eV": 2.72, "polarisation_of_plasmon_and_onset": "along c", "lowest_plasmon_eV": 10.39, "interband_onset_eV": null, "reflectance_percent": {"450 nm": 46, "550 nm": 51, "633 nm": 52, "650 nm": 52}, "permittivity_at_633_nm": {"ε1": 3.8, "ε2": 21}, "interband_ε2": {"0.5 eV": 17, "0.75 eV": 31, "1 eV": 30, "1.25 eV": 24, "1.5 eV": 22, "2 eV": 21, "3 eV": 13, "5 eV": 7.8}, "colour_CIELAB": {"L*": 76, "a*": 0, "b*": 5, "C*": 5}, "sunlight_absorbed_by_an_opaque_piece_percent": 48, "daylight_through_a_10_nm_film_percent": 25, "width_of_hyperbolic_range_eV": 0.0, "absorption_of_a_small_sphere_in_water_um2_per_um3": {"400 to 700 nm": 15, "700 to 1350 nm": 5.1}, "mean_interband_ε2_from_800_to_2500_nm": 26}, "structure": {"cell": {"a": 5.171, "c": 4.762}, "sites": [["Ti", "6k", 0.3373, 0, 0.2528], ["O", "1a", 0, 0, 0], ["N", "2c", "1/3", "2/3", 0]], "relaxed_in": "r²SCAN", "starting_structure": "a calculated one from the Alexandria database"}, "ground_state": {"method": "r²SCAN", "program": "dft", "energy_above_hull_meV_per_atom": 15, "magnetic_order": "none"}, "notes_on_the_results": {"notes": ["The DFT code found the electrons' ground state again for the spectrum, with its own PAW datasets, at the structure that an earlier build had relaxed. The spectrum's ε₁ includes, at each photon energy, the part from the empty bands above those that are summed, and from the atoms' cores where their datasets allow that.", "The free electrons' plasma energy is 3.08 eV (2.7 across c and 3.7 along c). The plasmon is given for light polarised along c, where the crystal conducts best. That polarisation's ε₁ first rises through zero at 0.60 eV, but with an ε₂ of 38 that is too damped to count as a plasmon. The lowest zero that is sharp, or has little loss, is the plasmon at 10.39 eV.", "Up to 8 eV, the mean ε₂ of the transitions between bands has a local peak of 31 at 0.8 eV. For light polarised along c, the ε₂ of the transitions between bands is already over 1 at 0.3 eV, the lowest energy that is looked at, so no onset is given. A clear window, in which it stays under 1 just above the plasmon, is looked for only where the plasmon lies under 5 eV.", "The absorption of a small sphere of it in water has no strong, clear peak between 0.5 and 5 eV, but rises to 67 μm² per μm³ by 5 eV. The sphere's plasmon needs ε₁ near −3.5 and a small ε₂.", "From 0.83 eV to 1.49 eV, ε₁ is negative for one polarisation and positive for another, and that is the widest of several such stretches. But to count as hyperbolic it has to be larger in size than ε₂ in both, and no such range is 0.05 eV wide. Within that stretch it comes nearest at 1.24 eV, where ε is 10 + 23i across c and −8.2 + 26i along c."]}, "run_times": {"this_property": ["r²SCAN single point with independent-particle optics (9 atoms, 9×9×9 k-mesh, 67 empty bands, k·p interpolation between the k-points): 19 s on 16 vCPUs (Intel Xeon)."]}}